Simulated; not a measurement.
{"formula": "CoFeGe2O6", "space_group": "C2/c", "property": "effective masses", "method": {"name": "r²SCAN+U without spin–orbit coupling or phonons, as the bare bands' conductivity masses, averaged over each edge's carriers at 300 K", "program": "The DFT code and BoltzTraP2 26.3.1"}, "notes": ["A carrier's mass is the harmonic mean over directions.", "The distance to the next band is the least at one k-point, among the states within 0.1 eV of the edge.", "The moments are held in their order, which a real crystal may have lost at 300 K. Another order, even of nearly the same energy, can halve or double a heavy mass.", "Values are capped at 50 mₑ. A heavier mass is only rough, and the interpolation's noise can make it far too light.", "These masses can depend strongly on the U, and with the same U two codes differed by a quarter in one of our tests. Real carriers in such a crystal may hop as small polarons, which are left out.", "The remaining notes are on the crystal's structure and ground state.", "In our tests on oxides, the gap in r²SCAN with a U missed measured ones by 0.5 eV on average, and was about as often too wide as too narrow.", "r²SCAN+U can choose the wrong magnetic order, or give one to a crystal that really has none."], "caution": "Some of these results are doubtful; see the notes after them.", "structure": {"cell": {"a": 9.689, "b": 9.121, "c": 5.178, "beta": 100.49}, "sites": [["Co", "4e", 0, 0.2286, 0.25], ["Fe", "4e", 0, 0.5904, 0.25], ["Ge", "8f", 0.1976, 0.0937, 0.7855], ["O", "8f", 0.1156, 0.2413, 0.6168], ["O", "8f", 0.1194, 0.4071, 0.1411], ["O", "8f", 0.1393, 0.0671, 0.0937]], "relaxed_in": "r²SCAN+U (U = 2.3 eV on Co and 2.5 eV on Fe)", "starting_structure": "a calculated one from the Alexandria database"}, "values": {"electron_mass_mₑ": 0.37, "electron_masses_by_direction_mₑ": {"at 8° from c": 0.34, "across that direction": 0.38}, "electron_density_of_states_mass_mₑ": 0.36, "effective_density_of_conduction_states_at_300_K_per_cm3": 5.5e+18, "distance_to_the_next_conduction_band_of_its_spin_eV": 0.98, "hole_mass_mₑ": 16, "hole_masses_by_direction_mₑ": {"along c": 5.2, "normal to the bc plane": "over 50", "along b": "over 50"}, "hole_density_of_states_mass_mₑ": 12, "effective_density_of_valence_states_at_300_K_per_cm3": 1e+21, "distance_to_the_next_valence_band_of_its_spin_eV": 0.15}, "ground_state": {"method": "r²SCAN+U", "program": "dft", "energy_above_hull_meV_per_atom": 14, "magnetic_order": "antiferromagnetic"}, "notes_on_the_results": {"notes": ["Holes: 5.24 mₑ along c, 930 normal to the bc plane and 2100 along b, with a harmonic mean of 15.6. Their density-of-states mass, with all bands and valleys, is 11.8 mₑ. At the edge's own wavevector, the next band of its spin lies 0.32 eV lower. Among the states within 0.1 eV of the edge, that vertical distance falls to about 0.15 eV.", "The magnetic cell is twice as large as the crystal's primitive cell. That folds the bands, so the next band can be the same one, brought from another wavevector."], "on_the_method": {"known_error": "We have no test on magnets or on bands as narrow as its holes', whose masses depend strongly on the functional and the U, and whose real carriers often hop as small polarons."}}, "run_times": {"this_property": ["r²SCAN+U single point with band energies, 6 runs (40 atoms, 96 k-points, spin-polarised): from 53 s (bands at 46 k-points) to 4.3 min (bands at 320 k-points) on 16 vCPUs (AMD EPYC), summing to 14 min.", "BoltzTraP2, band interpolation and Boltzmann transport (40 atoms, 6 bands, 308 irreducible k-points): 14 s on 4 vCPUs (AMD EPYC).", "Together these used 3.6 vCPU-hours."]}}